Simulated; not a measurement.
{"property": "core-level binding energies and their shifts (XPS)", "surface": "hydroxylated monoclinic HfO₂(-111), with 2.3 terminal OH and 2.3 bridging OH per nm²", "species": "SiMe3(OEt) (ethoxytrimethylsilane), adsorbed whole. Its O is bonded to 1 Hf of the surface.", "structure_from": "r²SCAN+rVV10 in our DFT code relaxed it, after a search with a learned potential. It's the lowest structure found in which the adsorbate stays whole, and its reactions, which may lead lower, weren't searched for. In that functional it lies at -1.29 eV from the clean slab and the free adsorbate.", "series": ["Core levels after adsorption of trimethylsilyl compounds, Me3SiX, on hydroxylated monoclinic HfO₂(-111), with 2.3 terminal OH and 2.3 bridging OH per nm², changing the group X", "Core levels after adsorption of SiMe3(OEt) on hydroxylated crystalline oxides, changing the oxide", "Core levels after adsorption of SiMe3(OEt) on the metals, nitrides and oxides that meet in selective deposition, changing the surface"], "slab": "The slab was cut from the bulk crystal, with 3 trilayers, of which the lowest is held. Water was split on it, at places that were sought with the learned potential PET-MAD and ranked in r²SCAN+rVV10. Its back has the same ending, which is held too. Here its cell has 26 H, 79 O, 36 Hf, Si and 5 C in all, on 1.31 nm², which makes 0.76 of the added species per nm². A terminal OH can lean over to bridge two Hf at almost no change of energy, so an adsorbate can move it. On the like face of ZrO₂ every OH is bridging.", "definition": "A binding energy is the energy that takes one electron out of that atom's core shell, with the other electrons relaxed and the nuclei held, as in the main line of an X-ray photoelectron spectrum (XPS). It counts from the clean face's vacuum level, with the substrate's own lines held where they are on the clean face, as spectra are aligned in practice. A measured spectrum counts from the sample's Fermi level, and so lies several eV lower, so it's the distances between the lines here, the substrate's included, that compare with one. A shift is this line less the other, so that a positive one is a higher binding energy. Its initial-state part is the change in the depth of the shell's Kohn–Sham level without a hole, and its final-state part is the rest, which is negative where the hole is better screened. Satellites, multiplets and vibrations are left out.", "method": "Plane-wave PAW DFT in VASP 6.6.1, in r²SCAN, HSE06 and PBEsol, all on that one structure, with a cutoff of 450 eV, real-space projectors, Gaussian smearing of 0.05 eV, the Γ point, and the Coulomb kernel cut off across the vacuum. The PAW files are H, O, Hf_sv_GW, Si_GW and C. Each energy is the difference of two self-consistent total energies, with and without the hole (ΔSCF). The hole is spherical and has no spin, and the rest of the core is frozen. The runs have no spin. The electron leaves the slab. Our own classical correction turns the thin slab, with a hole in every cell, into a thick solid with one hole. It treats the hole as a charge in a layered dielectric (after Komsa and Pasquarello, Phys. Rev. Lett. 110, 095505, 2013), whose permittivity is the slab's own answer to a field in r²SCAN. With a hole the bands' fillings are held, with few or no empty bands, so VASP's warnings of too few bands and of their order are expected. The energy is minimised until a step gains under 3 meV, or for at most 16 steps (twice, if those still gain over 30), in PBEsol from the ground state's orbitals, and then in each other functional from the last one's. That aims at the state which grows out of the ground state, though where the hole pulls an empty level down, electrons can drift into it. Charges are Bader's, from critic2, and count the hole's own. They're only a rough guide to a shift, since a hole makes its atom's basin swell, and the border between two atoms of one element moves easily. So a species' gain of Bader electrons overstates what the hole draws from the slab, most of all where its atom is bonded to the surface. A bond here is a distance within about 0.4 Å of the sum of two covalent radii.", "scale": "The calculation gives only differences, so each functional is made to match one measured line of each element, which no shift depends on: Si 2p3/2 at 107.1 eV in SiH4 gas (our estimate from the 107.3 eV that Ozaki et al., 2016 give for Si 2p, which we take for the doublet's centre); O 1s at 539.9 eV in H2O gas (as given by Ozaki et al., 2016); C 1s at 290.84 eV in CH4 gas (as given by Wang and Chong, 2025); Hf 4f7/2 at 14.2 eV from the Fermi level in hafnium (as given by the X-Ray Data Booklet), with HSE06 made to match r²SCAN on HfCl4 gas instead. ", "known_errors": "Our lab check was on OH, water and small molecules on oxides, half of them on TiO₂. r²SCAN missed 14 measured shifts between two lines of one element in one sample by 0.30 eV on average, or 11% of their mean size (HSE06 by 0.31 eV and PBEsol by 0.29 eV), and by 1.1 at most, and had the right sign in 14 of the 14 of 0.2 eV or more. It missed 4 distances between lines of unlike elements by 0.34 eV on average, or 0.16% (HSE06 by 0.26 eV and PBEsol by 0.53 eV), and by 0.5 at most. That met our own marks. It had no case like this one, with such a species on this sort of substrate, so these values' errors may be larger. A transition metal's own line in a compound is less sure: r²SCAN missed 6 measured shifts of Ti, Cr, Fe and Co between gases by 0.45 eV on average, or 18% (HSE06 by 0.30 eV). The scale of Hf is set in a metallic crystal, and carries over to other materials less well. On such scales r²SCAN's binding energies of gases were off from measurements by -0.1 to +0.1 eV for Sn, -1.2 to -0.3 eV for Ti, -1.1 to -0.3 eV for Cr, +0.3 to +0.4 eV for Fe and +0.2 to +0.9 eV for Co (at most 0.3%), and no other element was tested. A distance between such a line and another element's has that error too, and shifts between like compounds should be surer. On the molecules by which we chose the PAW files, r²SCAN's shifts differed on average from those of all-electron PySCF, whose whole core relaxes, by 0.18 eV for Si (7%; 6 molecules; 0.11 eV in the final-state part alone), 0.03 eV for O (2%; 8 molecules; 0.05 eV in the final-state part alone), 0.05 eV for C (1%; 10 molecules; 0.03 eV in the final-state part alone) and 0.04 eV for Hf (2%; 3 molecules; 0.25 eV in the final-state part alone). In tests on a few insulators and semiconductors, a line moved by 0.03 eV on average and 0.16 at most with the holes twice as far apart, at the same coverage (21 holes, in PBEsol); by 0.03 eV on average and 0.10 at most with a thicker slab (9 holes, in PBEsol); by 0.01 eV on average and 0.08 at most with a finer k-mesh (15 holes, in PBEsol); by 0.03 eV on average and 0.13 at most with a cutoff of 600 eV and exact projectors (9 holes, in r²SCAN). Between our thin slabs of one compound, the distance of the substrate's own lines from each other varies by up to about 0.4 eV (0.7 in SrTiO₃). No shift of a surface species from a free molecule was checked against measurements, and such a one also has the error of the face's vacuum level. The lines are for this coverage, and include the field of the species in the other cells. In three PBEsol tests outside metals, a quarter of the coverage moved a line by 0.14 to 0.37 eV, or 14 to 27% of the species' change to the vacuum level. A line also depends on its structure: bonds 0.02 Å shorter moved one molecule's Hf 4f by 0.22 eV.", "substrate": {"about": "Its own lines are of a hole on one atom near the clean slab's middle, which is only 5 Å under its outermost atoms, moved by their initial-state shifts to the mean of that element's atoms there.", "binding_energy_eV": {"Hf 4f7/2": {"r²SCAN": 21.33, "HSE06": 21.31, "PBEsol": 20.97}, "O 1s": {"r²SCAN": 535.2, "HSE06": 535.2, "PBEsol": 535.35}}, "standard_deviation_of_those_atoms'_levels_in_r²SCAN_eV": {"Hf": 0.05, "O": 0.21}, "electronic_permittivity_in_the_slab's_middle_in_r²SCAN": 4.5, "change_of_the_vacuum_level_from_the_clean_face's_in_r²SCAN_eV": -0.64}, "lines": [{"line": "Si 2p3/2", "atom": "Si1", "which_is": "Si in SiMe3(OEt), bonded to O and 3 C", "atoms_like_it_with_itself": 1, "bond_lengths_ang": {"O": [1.73], "C": [1.86, 1.86, 1.87]}, "height_over_the_clean_face's_outermost_heavy_atom_ang": 1.9, "binding_energy_eV": {"r²SCAN": 106.41, "HSE06": 106.45, "PBEsol": 106.33}, "shifts": [{"from": "free SiMe3(OEt)'s Si bonded to O and 3 C", "eV": {"r²SCAN": 0.17, "HSE06": 0.18, "PBEsol": 0.1}, "initial-state_part_in_r²SCAN_eV": 1.2, "final-state_part_in_r²SCAN_eV": -1.03}], "in_r²SCAN": {"bader_charge_without_and_with_the_hole_e": [2.88, 2.11], "species'_gain_of_bader_electrons_with_the_hole": 0.11, "correction_for_the_hole's_images_already_included_eV": 2.89}}, {"line": "O 1s", "atom": "O2", "which_is": "O in SiMe3(OEt), bonded to C and Si, and to Hf of the surface", "atoms_like_it_with_itself": 1, "bond_lengths_ang": {"C": [1.47], "Si": [1.73], "surface Hf": [2.4]}, "height_over_the_clean_face's_outermost_heavy_atom_ang": 0.8, "binding_energy_eV": {"r²SCAN": 537.76, "HSE06": 537.74, "PBEsol": 537.78}, "shifts": [{"from": "the substrate's own line", "eV": {"r²SCAN": 2.56, "HSE06": 2.55, "PBEsol": 2.44}, "initial-state_part_in_r²SCAN_eV": 1.6, "final-state_part_in_r²SCAN_eV": 0.96}, {"from": "free SiMe3(OEt)'s O bonded to C and Si", "eV": {"r²SCAN": 0.42, "HSE06": 0.44, "PBEsol": 0.35}, "initial-state_part_in_r²SCAN_eV": 1.89, "final-state_part_in_r²SCAN_eV": -1.47}], "in_r²SCAN": {"bader_charge_without_and_with_the_hole_e": [-1.38, -0.81], "species'_gain_of_bader_electrons_with_the_hole": 0.13, "correction_for_the_hole's_images_already_included_eV": 2.76}}, {"line": "C 1s", "atom": "C3", "which_is": "C in SiMe3(OEt), bonded to 3 H and Si", "atoms_like_it_with_itself": 3, "bond_lengths_ang": {"H": [1.09, 1.09, 1.1], "Si": [1.86]}, "height_over_the_clean_face's_outermost_heavy_atom_ang": 1.2, "binding_energy_eV": {"r²SCAN": 289.24, "HSE06": 289.28, "PBEsol": 289.23}, "shifts": [{"from": "free SiMe3(OEt)'s C bonded to 3 H and Si", "eV": {"r²SCAN": -0.53, "HSE06": -0.51, "PBEsol": -0.58}, "initial-state_part_in_r²SCAN_eV": 0.72, "final-state_part_in_r²SCAN_eV": -1.25}], "in_r²SCAN": {"bader_charge_without_and_with_the_hole_e": [-0.75, -1.41], "species'_gain_of_bader_electrons_with_the_hole": 0.09, "range_of_the_like_atoms'_initial-state_shifts_from_this_one_eV": [-0.12, 0.15], "correction_for_the_hole's_images_already_included_eV": 2.79}}, {"line": "C 1s", "atom": "C4", "which_is": "C in SiMe3(OEt), bonded to 2 H, O and C", "atoms_like_it_with_itself": 1, "bond_lengths_ang": {"H": [1.08, 1.09], "O": [1.47], "C": [1.51]}, "height_over_the_clean_face's_outermost_heavy_atom_ang": 1.3, "binding_energy_eV": {"r²SCAN": 291.65, "HSE06": 291.71, "PBEsol": 291.56}, "shifts": [{"from": "free SiMe3(OEt)'s C bonded to 2 H, O and C", "eV": {"r²SCAN": -0.39, "HSE06": -0.35, "PBEsol": -0.46}, "initial-state_part_in_r²SCAN_eV": 0.82, "final-state_part_in_r²SCAN_eV": -1.21}], "in_r²SCAN": {"bader_charge_without_and_with_the_hole_e": [0.48, -0.59], "species'_gain_of_bader_electrons_with_the_hole": 0.11, "correction_for_the_hole's_images_already_included_eV": 2.79}}, {"line": "C 1s", "atom": "C5", "which_is": "C in SiMe3(OEt), bonded to 3 H and C", "atoms_like_it_with_itself": 1, "bond_lengths_ang": {"H": [1.09, 1.09, 1.09], "C": [1.51]}, "height_over_the_clean_face's_outermost_heavy_atom_ang": 2.0, "binding_energy_eV": {"r²SCAN": 290.28, "HSE06": 290.3, "PBEsol": 290.22}, "shifts": [{"from": "free SiMe3(OEt)'s C bonded to 3 H and C", "eV": {"r²SCAN": -0.23, "HSE06": -0.22, "PBEsol": -0.31}, "initial-state_part_in_r²SCAN_eV": 0.89, "final-state_part_in_r²SCAN_eV": -1.12}], "in_r²SCAN": {"bader_charge_without_and_with_the_hole_e": [0.03, -1.09], "species'_gain_of_bader_electrons_with_the_hole": 0.08, "correction_for_the_hole's_images_already_included_eV": 2.86}}, {"line": "Hf 4f7/2", "atom": "Hf6", "which_is": "surface Hf bonded to 6 O, and to O of the species", "atoms_like_it_with_itself": 1, "bond_lengths_ang": {"O": [2.07, 2.07, 2.15, 2.15, 2.17, 2.22], "species O": [2.4]}, "height_over_the_clean_face's_outermost_heavy_atom_ang": -1.6, "binding_energy_eV": {"r²SCAN": 21.65, "HSE06": 21.66, "PBEsol": 21.28}, "shifts": [{"from": "the substrate's own line", "eV": {"r²SCAN": 0.32, "HSE06": 0.36, "PBEsol": 0.3}, "initial-state_part_in_r²SCAN_eV": 0.24, "final-state_part_in_r²SCAN_eV": 0.08}], "in_r²SCAN": {"bader_charge_without_and_with_the_hole_e": [2.68, 2.82], "correction_for_the_hole's_images_already_included_eV": 2.41}}], "agreement_of_the_functionals": {"shifts_whose_sign_they_agree_on": 6, "shifts_whose_sign_they_disagree_on": 0, "other_shifts_within_0.1_eV_of_zero_in_one_or_more": 1, "their_mean_span": "0.09 eV, or 13% of the shifts' mean size"}, "clean_face's_top_atoms'_binding_energies_in_r²SCAN_eV": ["O bonded to H and Hf, 0.0 Å deep: 535.96", "Hf bonded to 7 O, 1.9 Å deep: 21.28", "Hf bonded to 7 O, 2.2 Å deep: 21.59", "O bonded to H and 2 Hf, 0.6 Å deep: 536.22", "O bonded to 3 Hf, 1.3 Å deep: 534.75", "O bonded to 3 Hf, 1.2 Å deep: 535.15", "Hf bonded to 6 O, 1.9 Å deep: 21.52", "O bonded to 4 Hf, 2.8 Å deep: 535.51", "O bonded to 3 Hf, 2.0 Å deep: 534.75", "O bonded to 3 Hf, 1.7 Å deep: 535.11", "O bonded to 3 Hf, 3.2 Å deep: 535.19"], "structure": {"about": "In Å, with z along the outward normal. The atoms with lines are numbered, and the rest of the species and the slab's nearest atoms follow.", "cell_ang": [[11.87, 0.0, 0.0], [-4.945, 11.033, 0.0], [0.0, 0.0, 25.0]], "atoms": ["Si1 0.00 0.00 0.00", "O2 -0.76 1.06 -1.13", "C3 0.10 -1.74 -0.65", "C4 -1.81 1.93 -0.59", "C5 -1.22 3.16 0.06", "Hf6 -0.17 1.24 -3.44", "H 0.54 -2.37 0.14", "H -0.88 -2.17 -0.86", "H 0.75 -1.82 -1.52", "C -1.09 -0.10 1.52", "H -2.08 -0.51 1.31", "H -1.21 0.84 2.06", "H -0.60 -0.80 2.20", "C 1.66 0.67 0.51", "H 2.47 0.13 0.01", "H 1.76 1.72 0.24", "H 1.80 0.58 1.59", "H -0.63 2.91 0.95", "H -0.57 3.69 -0.64", "H -2.02 3.84 0.36", "H -2.41 1.35 0.11", "H -2.46 2.21 -1.41", "O 0.84 0.33 -5.00", "O 1.10 2.83 -3.81", "O -1.93 1.30 -4.67", "O 1.60 0.45 -2.51", "O -1.09 -0.72 -3.32", "H -2.58 -0.90 -1.41", "O -1.23 3.16 -3.09", "O 1.37 -2.15 -3.65", "H 2.11 1.21 -2.13", "O 2.85 2.78 -1.87", "H 3.68 2.73 -1.38", "O -4.06 4.15 -2.52", "Hf -0.66 -2.72 -3.82", "O -4.24 1.54 -3.63", "Hf -3.02 3.13 -4.14", "H -3.54 4.91 -2.14", "O -3.41 -0.85 -1.89", "O -2.77 6.47 -1.89", "H -1.95 6.41 -1.39", "O -1.89 -4.26 -3.05", "Hf 2.58 -0.55 -4.13", "Hf -3.15 -0.31 -3.85", "Hf 0.01 4.67 -3.83", "H -4.21 -2.45 -2.13"]}, "run_times": ["the ground state of a slab in VASP, in PBEsol and then r²SCAN and then HSE06, with its answer to a field (147 atoms): 2,873 s on 16 vCPUs (AMD EPYC).", "a core hole of a slab in VASP, in PBEsol and then r²SCAN and then HSE06, 6 runs (147 atoms): 1,870 to 4,558 s each on 16 vCPUs (AMD EPYC, Intel Xeon)."]}